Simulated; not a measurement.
{"formula": "W3MoTe2Se6", "space_group": "P-6m2", "property": "Seebeck coefficient against doping and temperature", "of": {"carriers": "electrons"}, "method": {"name": "Boltzmann equation at a constant relaxation time, on HSE06's bands with spin–orbit coupling, as our own script fitted them to its levels and r²SCAN's", "program": "The DFT code and BoltzTraP2 26.3.1", "known_error": "In our tests on 16 doped crystals with gaps under 1 eV in r²SCAN, it missed 66 measured coefficients by 20 μV/K in the median, and nine in ten by under 70. Our checks add no k-points between the lines that a note describes, so a value can occasionally be off by several times what they show, above all where many bands cross near an edge, as in a supercell."}, "notes": ["Each mass is that of one parabolic band with as many electrons and the same conductivity or Seebeck coefficient. Those are of the electrons alone, and count the undoped crystal's own among them.", "The values without an axis are for grains of all orientations side by side.", "While one sign of carrier conducts, the coefficient depends on how the relaxation time changes with energy, and not on its length. The second set of values has scattering in proportion to the density of states, which in doped crystals missed measurements by more, nearly always falling short, and sometimes had the wrong sign.", "The highest power factor is sought among the dopings of 10¹⁷ to 10²¹ per cm³ that give the coefficient the carriers' own sign, and leave the Fermi level within 0.5 eV of the gap.", "Doping only moves the Fermi level in the static crystal's bands, which is crude at 10²¹ per cm³. Phonon drag and polarons are left out, and whether the crystal can be so doped or so heated isn't calculated.", "The remaining notes are on the crystal's structure and ground state.", "Without spin–orbit coupling, a narrow gap in r²SCAN+rVV10 of a compound of Sb, Te, Hg or Tl can be too wide as well as too narrow."], "caution": "Some of these results are doubtful; see the notes after them.", "values": {"net_doping_per_cm3": [1e+18, 1e+19, 1e+20, 1e+21], "seebeck_coefficient_microvolt_per_K": {"300 K": [-596, -398, -208, -50], "600 K": [-672, -474, -277, -98], "900 K": [-630, -516, -320, -133]}, "seebeck_coefficient_with_scattering_by_density_of_states_microvolt_per_K": {"300 K": [-518, -324, -162, -32], "600 K": [-629, -432, -240, -63], "900 K": [-570, -474, -279, -90]}, "seebeck_coefficient_by_axis_microvolt_per_K": {"a": {"300 K": [-603, -406, -213, -50], "600 K": [-674, -476, -279, -96], "900 K": [-627, -516, -319, -130]}, "c": {"300 K": [-516, -320, -137, -74], "600 K": [-630, -433, -245, -146], "900 K": [-710, -523, -332, null]}}, "conductivity_over_relaxation_time_1e18_per_ohm_m_s": {"300 K": [0.053, 0.53, 5.2, 46], "600 K": [0.049, 0.49, 4.9, 43], "900 K": [0.053, 0.45, 4.4, 40]}, "conductivity_over_relaxation_time_by_axis_1e18_per_ohm_m_s": {"a": {"300 K": [0.073, 0.73, 7.4, 67], "600 K": [0.07, 0.7, 7.0, 63], "900 K": [0.076, 0.64, 6.4, 57]}, "c": {"300 K": [0.014, 0.13, 0.99, 3.6], "600 K": [0.0074, 0.073, 0.66, 5.0], "900 K": [0.0069, 0.062, 0.6, null]}}, "undoped_seebeck_coefficient_microvolt_per_K": {"600 K": -350, "900 K": -304}, "undoped_seebeck_coefficient_with_scattering_by_density_of_states_microvolt_per_K": {"600 K": -213, "900 K": -190}, "undoped_seebeck_coefficient_by_axis_microvolt_per_K": {"a": {"600 K": -326, "900 K": -288}, "c": {"600 K": -1066, "900 K": -798}}, "undoped_conductivity_over_relaxation_time_1e18_per_ohm_m_s": {"600 K": 0.00047, "900 K": 0.024}, "undoped_conductivity_over_relaxation_time_by_axis_1e18_per_ohm_m_s": {"a": {"600 K": 0.00067, "900 K": 0.035}, "c": {"600 K": 4.6e-05, "900 K": 0.0023}}, "undoped_carriers_of_each_sign_per_cm3": {"600 K": 6200000000000000.0, "900 K": 3.7e+17}, "fermi_level_above_the_conduction_band_bottom_eV": {"300 K": [-0.1, -0.04, 0.02, 0.17], "600 K": [-0.27, -0.15, -0.03, 0.16], "900 K": [-0.45, -0.28, -0.1, 0.14]}, "conductivity_mass_in_electron_masses": {"300 K": [0.53, 0.53, 0.54, 0.62], "600 K": [0.57, 0.57, 0.58, 0.65], "900 K": [0.63, 0.63, 0.63, 0.71]}, "seebeck_mass_in_electron_masses": {"300 K": [2.2, 2.2, 2.2, 1.7], "600 K": [2.0, 2.0, 2.0, 1.8], "900 K": [1.9, 1.9, 1.8, 1.7]}, "highest_power_factor_over_relaxation_time_1e10_W_per_m_K2_s": {"300 K": 25, "600 K": 50, "900 K": 74}, "doping_at_that_power_factor_per_cm3": {"300 K": 2e+20, "600 K": 4e+20, "900 K": 6e+20}, "seebeck_coefficient_at_that_power_factor_microvolt_per_K": {"300 K": -160, "600 K": -164, "900 K": -167}, "gap_of_these_bands_eV": 1.08}, "structure": {"cell": {"a": 3.354, "c": 26.874}, "sites": [["W", "1a", 0, 0, 0], ["W", "2h", "1/3", "2/3", 0.2429], ["Mo", "1b", 0, 0, 0.5], ["Te", "2h", "1/3", "2/3", 0.4305], ["Se", "2g", 0, 0, 0.1816], ["Se", "2g", 0, 0, 0.3042], ["Se", "2h", "1/3", "2/3", 0.0613]], "relaxed_in": "r²SCAN+rVV10", "starting_structure": "a calculated one from the Alexandria database"}, "ground_state": {"method": "r²SCAN+rVV10", "program": "dft", "energy_above_hull_meV_per_atom": 26, "magnetic_order": "none"}, "notes_on_the_results": {"notes": ["The bands are r²SCAN's, corrected by a fit to HSE06's own levels at 47 k-points. Near the edges the fit misses a point that is left out of it by about 5 meV, on average.", "The bands have a gap of 1.08 eV, against a gap of 0.82 eV in r²SCAN with spin–orbit coupling.", "The sums count the calculated bands' states within 1.2 eV of the band edges, with BoltzTraP2's limit on the Fermi function's argument (fd._FD_XMAX) set to 60. For the second set, our script finds the mean squared velocity at each energy in bins of 0.005 meV, on up to eight randomly shifted k-meshes.", "BoltzTraP2 interpolated the bands from 279 k-points that symmetry leaves distinct, and misses further points near the edges by about 4 meV. The crystal's lattice planes lie up to 26.9 Å apart, so each k-point near a band edge was put on a line of 16 across the zone, at right angles to those planes. As a check, the sums were repeated with lines of half as many, and with a Fourier series that is smoother from one line to the next, each time with other random shifts. That changes the given tables of Seebeck coefficients and conductivities by 5% or less, with a coefficient's size taken as at least 86 μV/K and at most 500. Any that it changes by over 5%, or doesn't give, is null, as is an axis's coefficient wherever its conductivity is. So is any mass or power factor that rests on one, or itself changes by over 10%, or whose best doping isn't settled.", "The undoped crystal's own electrons and holes change the coefficient by 10 μV/K or more up to 10¹⁸ per cm³ at 900 K, and the second set's often at heavier doping and lower temperature too. Those values hang on the gap, and on giving electrons and holes the same relaxation time.", "The undoped values hang on the gap, and the coefficient above all on the assumption that electrons and holes have the same relaxation time. At 600 K they hold only for a perfect crystal, since a real one's defects can outnumber so few carriers. At 300 K so few carriers cross the gap that they aren't given.", "The remaining notes are on the crystal's structure and ground state.", "Learned potentials relaxed some other structures of this formula and put them higher, and DFT didn't calculate them, so one may still be lower."]}, "run_times": {"this_property": ["r²SCAN single point, 2 runs (12 atoms): 11 s (49 k-points) and 33 s (242 k-points) on 4 vCPUs (AMD EPYC).", "r²SCAN single point with band energies (12 atoms, 162 k-points, bands at 66 k-points): 15 s on 16 vCPUs (AMD EPYC).", "r²SCAN single point with band energies (12 atoms, 162 k-points, bands at 24 k-points): 31 s on 4 vCPUs (AMD EPYC).", "r²SCAN+SOC single point with band energies, 5 runs (12 atoms, 162 k-points): from 21 s (bands at 5 k-points) to 74 s (bands at 65 k-points) on 16 vCPUs (AMD EPYC), summing to 3.0 min.", "Gaussian-process model of a hybrid's correction to the bands, 4 runs: 1 to 2 s each on 4 vCPUs (Intel Xeon), summing to 6 s.", "HSE06+SOC single point with band energies, 7 runs (12 atoms, 25 k-points, bands at 6 k-points, light settings): 69 s to 2.6 min each on 32 vCPUs (AMD EPYC), summing to 15 min.", "r²SCAN+SOC single point with band energies, 3 runs (12 atoms, 162 k-points): from 1.7 min (bands at 63 k-points) to 2.1 min (bands at 64 k-points) on 16 vCPUs (Intel Xeon), summing to 5.6 min.", "BoltzTraP2, band interpolation and Boltzmann transport, 3 runs (12 atoms, 26 bands): from 21 s (155 irreducible k-points) to 74 s (279 irreducible k-points) on 4 vCPUs (AMD EPYC), summing to 2.6 min.", "Together these used 11 vCPU-hours."]}}